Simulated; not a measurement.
{"formula": "CuCdGaS3", "space_group": "Cm", "property": "point defect", "of": {"defect": "Cd vacancy"}, "method": {"name": "r²SCAN supercell at one k-point, searched from several starting structures in PBEsol, corrected for its size, and set against HSE06's band edges", "program": "VASP 6.6.1, with our DFT code for the band edges and the permittivity, and pydefect 0.10.1 for the correction", "known_error": "This sort of defect wasn't checked systematically, but donors' levels deeper than 0.1 eV were 0.4 eV from measured ones on average, and anion vacancies' 0.6 eV; formation energies were 0.5 eV off for Schottky and Frenkel pairs, nearly all in halides, and a like calculation of neutral oxygen vacancies was 0.8 eV off."}, "notes": ["Charges from +2 to −2 were calculated, in a supercell of 48 atoms whose images lie 9.5 Å apart. There, at one mean-value k-point, away from Γ, VASP relaxed 26 defect structures with PBEsol, and then, with r²SCAN, the best at each charge that the defect held. A relaxation stops, often at its first step in the second functional, once it is predicted to gain under 4 meV more in the first or 8 meV in the second, and that gain is counted. One that runs out of steps may have up to 50 meV left. The size correction (after Kumagai and Oba) uses a static permittivity of 9.8 to 11.1 by axis.", "At a charge of 0 or above, the vacancy's holes can bond the anions around it in many ways. So further starting structures brought those anions together, or moved one towards the empty site. The most promising new structures, if any, were also relaxed in r²SCAN, and count where it finds them clearly lower. A still lower one isn't ruled out.", "The remaining notes are on the crystal's structure and ground state.", "r²SCAN puts Cu's and Ag's filled d levels too high, so such a compound's gap is typically 0.6 to 1.1 eV too narrow, and can close."], "caution": "Some of these results are doubtful; see the notes after them.", "structure": {"cell": {"a": 12.859, "b": 3.847, "c": 5.548, "beta": 115.39}, "sites": [["Cu", "2a", 0, 0, 0], ["Cd", "2a", 0.3315, 0, 0.3166], ["Ga", "2a", 0.6579, 0, 0.6318], ["S", "2a", 0.1497, 0, 0.87], ["S", "2a", 0.5075, 0, 0.2279], ["S", "2a", 0.8307, 0, 0.6121]], "relaxed_in": "r²SCAN", "starting_structure": "a calculated one, made by putting other elements into a structure from the Materials Project or the Crystallography Open Database and relaxing it with the learned potential PET-OMat"}, "values": {"host_band_gap_eV": 1.42, "stable_charges": [0, -1, -2], "further_charges_may_be_stable": true, "transition_levels": [{"charges": "0/-1", "above_valence_band_eV": 0.33, "below_conduction_band_eV": 1.08}, {"charges": "-1/-2", "above_valence_band_eV": 0.85, "below_conduction_band_eV": 0.57}], "formation_energy_with_fermi_level_at_valence_band_top_eV": {"0": 0.84, "-1": 1.17, "-2": 2.02}, "formation_energy_with_fermi_level_in_mid_gap_eV": 0.46, "growth_for_these_energies": {"favours_the_defect": "most", "chemical_potentials_from_elements_at_0_K_eV": {"Cd": -1.62}, "in_equilibrium_with": ["the phases into which the crystal would decompose, in its place", "elemental S", "solid CdS from the Materials Project"]}, "opposite_growth": {"chemical_potentials_from_elements_at_0_K_eV": {"Cd": -0.36}, "in_equilibrium_with": ["the phases into which the crystal would decompose, in its place", "solid CdS from the Materials Project", "solid CuGaS₂ from the Materials Project", "solid GaS from the Materials Project", "solid Cu₃Ga from the Materials Project"], "adds_to_formation_energy_eV": 1.25}, "unpaired_electrons": {"0": 0, "-1": 1, "-2": 0}}, "ground_state": {"method": "r²SCAN", "program": "our DFT code", "energy_above_hull_meV_per_atom": 28, "magnetic_order": "none"}, "notes_on_the_results": {"notes": ["Aligned by the mean electrostatic potential, HSE06's valence-band top lies 0.68 eV below r²SCAN's, and its conduction-band bottom 0.17 eV above r²SCAN's, whose gap is 0.57 eV with the supercell's settings. Unless it is said below, a deep level stays put while those edges move, so its depth changes by that edge's shift.", "At a charge of −2, its 4 nearest S (at first 2.51 to 2.58 Å away) move about 0.15 Å inwards. At a charge of −1, with one unpaired electron and 57% of the atoms' spin on four Cu and one S, its 4 nearest S (at first 2.51 to 2.58 Å away) move about 0.2 Å inwards. At a charge of 0, its 4 nearest S (at first 2.51 to 2.58 Å away) move about 0.2 Å inwards.", "These energies put the crystal 28 meV per atom above its competing phases of other formulas, which is within the functional's error, so it is taken as level with them, which narrows the chemical potentials' range or fixes them.", "The following capture's numbers are only for information, and aren't settled, since its level may in truth be shallow. At a charge of −2 the defect can capture a hole from the valence-band top, which frees 0.85 eV. The atoms then move, by 0.7 amu^½ Å in mass-weighted distance, and give 0.09 eV to phonons, so the emission peaks at 0.76 eV. Of that relaxation, 0.06 eV is the correction for the cell's size, mostly for the ions' polarisation beyond it. The motion and its forces are only those within the cell. They relax too little within the cell for the phonons' energy to be told from noise, but by a classical estimate the band is 0.16 eV wide at half its height at 300 K. As it came, that energy is 26 meV, for a Huang–Rhys factor of 3.4, which is only for information. The two states' parabolas cross 1.7 eV up, which is the classical barrier to capture without light. Any error in HSE06's gap passes into these energies.", "With the Fermi level at the conduction-band bottom, Cu on Cd's site and a distant vacancy of Cu together cost 0.6 eV less, so there this vacancy may turn into such a pair.", "With the Fermi level at the valence-band top, the formation energy is 2.83 eV at a charge of +2 and 3.34 eV at +1. By these runs those charges are never stable, and in a larger cell the defect may not keep them.", "With the Fermi level less than 0.41 eV below the conduction-band bottom its energy is below zero, so it would form until it had pushed the Fermi level back.", "The level (0/−1) lies inside r²SCAN's own valence band, and would leave the gap if it moved with that edge to HSE06's. The depth of the level (−1/−2) is nearly all the valence-band top's move to HSE06's and the size correction, so it may in truth be shallow."]}, "run_times": {"this_property": ["Our DFT code, r²SCAN single point (6 atoms, 64 k-points): 9 s on 4 vCPUs (AMD EPYC).", "Our DFT code, HSE06 single point with band energies (6 atoms, 135 k-points, bands at 1 k-point): 70 s on 16 vCPUs (AMD EPYC).", "Our DFT code, r²SCAN single point with band energies (6 atoms, 144 k-points, bands at 4 k-points): 10 s on 4 vCPUs (AMD EPYC).", "Our DFT code, r²SCAN DFPT Γ-point phonons, permittivity and Born charges with their ground state (6 atoms, 320 k-points, further k-points of its own for the field's response): 63 s on 16 vCPUs (AMD EPYC).", "pydefect, finite-size charge corrections, 26 runs: 2 to 3 s each on 4 vCPUs, summing to 59 s.", "Its runs, timed or not, include those on the perfect crystal, and any on an element, but not those behind its hull of competing phases."]}}